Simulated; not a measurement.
{"formula": "Ag(AsF6)F", "space_group": "Pnma", "property": "infrared spectrum", "method": {"name": "r²SCAN, from the harmonic vibrations at Γ and the Born charges, with those charges from Berry phases, and with the electronic permittivity in HSE06", "program": "dft", "known_error": "In our tests of r²SCAN on 200 measured infrared and Raman lines of 41 crystals, half of the frequencies were within 1.6% and nine in ten within 7%, soft ones worst, but no intensity was compared with a measurement; none of those tests was on a magnet."}, "notes": ["In our tests HSE06's electronic permittivity was 5% below the measured one in MnO, and 7 to 25% below PBEsol+U's in four oxides.", "By symmetry, the optical modes are 16Ag + 11B1g + 16B2g + 11B3g, seen in Raman spectra alone; 15B1u + 10B2u + 15B3u, seen in infrared spectra alone; and 11Au, seen in neither.", "Only a few kinds of bond are examined in naming a mode's motion, so it may also stretch others.", "The lines are at their harmonic, transverse frequencies, and a negative one is imaginary. Stability away from Γ wasn't calculated. Intensities are areas, averaged over directions and for a mole of the formula as it's written. A relative one has the largest as 100, and is null where symmetry forbids the line. Brackets give the direction of the field that is absorbed. Only the main shares of the kinetic energy are given.", "The remaining notes are on the crystal's structure and ground state.", "r²SCAN can choose the wrong magnetic order, or give one to a crystal that really has none."], "caution": "Some of these results are doubtful; see the notes after them.", "values": {"infrared_active_lines": 40, "strongest_line_cm-1": 525, "its_intensity_km_per_mol": 627, "total_intensity_km_per_mol": 2342, "highest_polar_longitudinal_frequency_cm-1": 755, "lines": [{"frequency_cm-1": -16, "symmetry": "B3g", "relative_intensity": null, "raman_active": true, "kinetic_energy": "F 96%", "motion": "turns AsF₆ groups"}, {"frequency_cm-1": 12, "symmetry": "B1g", "relative_intensity": null, "raman_active": true, "kinetic_energy": "F 90%", "motion": "turns AsF₆ groups"}, {"frequency_cm-1": 32, "symmetry": "Au", "relative_intensity": null, "raman_active": false, "kinetic_energy": "F 70%, As 28%", "motion": "shifts AsF₆ groups"}, {"frequency_cm-1": 36, "symmetry": "Ag", "relative_intensity": null, "raman_active": true, "kinetic_energy": "Ag 58%, F 32%"}, {"frequency_cm-1": 47, "symmetry": "B2g", "relative_intensity": null, "raman_active": true, "kinetic_energy": "F 62%, As 21%, Ag 17%"}, {"frequency_cm-1": 49, "symmetry": "B1g", "relative_intensity": null, "raman_active": true, "kinetic_energy": "Ag 54%, F 46%"}, {"frequency_cm-1": 51, "symmetry": "Ag", "relative_intensity": null, "raman_active": true, "kinetic_energy": "F 51%, As 27%, Ag 22%", "motion": "shifts AsF₆ groups"}, {"frequency_cm-1": 52, "symmetry": "B1u (∥ c)", "relative_intensity": 0, "raman_active": false, "kinetic_energy": "F 61%, As 39%", "motion": "shifts AsF₆ groups"}, {"frequency_cm-1": 54, "symmetry": "B3u (∥ a)", "relative_intensity": 0, "raman_active": false, "kinetic_energy": "F 58%, Ag 34%"}, {"frequency_cm-1": 62, "symmetry": "B2g", "relative_intensity": null, "raman_active": true, "kinetic_energy": "F 60%, As 39%", "motion": "shifts AsF₆ groups"}, {"frequency_cm-1": 63, "symmetry": "B3g", "relative_intensity": null, "raman_active": true, "kinetic_energy": "F 47%, Ag 27%, As 26%", "motion": "shifts AsF₆ groups"}, {"frequency_cm-1": 63, "symmetry": "B1u (∥ c)", "relative_intensity": 0, "raman_active": false, "kinetic_energy": "F 95%", "motion": "turns AsF₆ groups"}, {"frequency_cm-1": 65, "symmetry": "Au", "relative_intensity": null, "raman_active": false, "kinetic_energy": "F 54%, Ag 40%"}, {"frequency_cm-1": 67, "symmetry": "Ag", "relative_intensity": null, "raman_active": true, "kinetic_energy": "F 66%, As 20%"}, {"frequency_cm-1": 67, "symmetry": "B3u (∥ a)", "relative_intensity": 0, "raman_active": false, "kinetic_energy": "F 60%, Ag 26%"}, {"frequency_cm-1": 68, "symmetry": "B2u (∥ b)", "relative_intensity": 0, "raman_active": false, "kinetic_energy": "F 92%", "motion": "turns AsF₆ groups"}, {"frequency_cm-1": 68, "symmetry": "B1g", "relative_intensity": null, "raman_active": true, "kinetic_energy": "F 65%, As 34%", "motion": "shifts AsF₆ groups"}, {"frequency_cm-1": 71, "symmetry": "B2g", "relative_intensity": null, "raman_active": true, "kinetic_energy": "F 76%, Ag 22%", "motion": "turns AsF₆ groups"}, {"frequency_cm-1": 82, "symmetry": "Au", "relative_intensity": null, "raman_active": false, "kinetic_energy": "F 88%", "motion": "turns AsF₆ groups"}, {"frequency_cm-1": 94, "symmetry": "B3g", "relative_intensity": null, "raman_active": true, "kinetic_energy": "F 88%", "motion": "turns AsF₆ groups"}, {"frequency_cm-1": 96, "symmetry": "B2u (∥ b)", "relative_intensity": 0, "raman_active": false, "kinetic_energy": "F 94%", "motion": "turns AsF₆ groups"}, {"frequency_cm-1": 98, "symmetry": "Ag", "relative_intensity": null, "raman_active": true, "kinetic_energy": "F 79%, As 16%"}, {"frequency_cm-1": 99, "symmetry": "Au", "relative_intensity": null, "raman_active": false, "kinetic_energy": "F 91%"}, {"frequency_cm-1": 103, "symmetry": "B3g", "relative_intensity": null, "raman_active": true, "kinetic_energy": "F 85%, Ag 15%"}, {"frequency_cm-1": 113, "symmetry": "B3u (∥ a)", "relative_intensity": 0, "raman_active": false, "kinetic_energy": "F 63%, As 30%", "motion": "shifts AsF₆ groups"}, {"frequency_cm-1": 122, "symmetry": "B2u (∥ b)", "relative_intensity": 4, "raman_active": false, "kinetic_energy": "F 56%, Ag 34%"}, {"frequency_cm-1": 125, "symmetry": "B1u (∥ c)", "relative_intensity": 2, "raman_active": false, "kinetic_energy": "F 53%, Ag 36%"}, {"frequency_cm-1": 126, "symmetry": "Ag", "relative_intensity": null, "raman_active": true, "kinetic_energy": "Ag 83%, F 16%"}, {"frequency_cm-1": 129, "symmetry": "B3u (∥ a)", "relative_intensity": 2, "raman_active": false, "kinetic_energy": "Ag 79%, F 16%"}, {"frequency_cm-1": 130, "symmetry": "B2g", "relative_intensity": null, "raman_active": true, "kinetic_energy": "F 57%, Ag 29%"}, {"frequency_cm-1": 141, "symmetry": "B3g", "relative_intensity": null, "raman_active": true, "kinetic_energy": "F 46%, Ag 43%"}, {"frequency_cm-1": 154, "symmetry": "Au", "relative_intensity": null, "raman_active": false, "kinetic_energy": "F 60%, Ag 39%"}, {"frequency_cm-1": 156, "symmetry": "B1g", "relative_intensity": null, "raman_active": true, "kinetic_energy": "F 83%"}, {"frequency_cm-1": 166, "symmetry": "B1u (∥ c)", "relative_intensity": 11, "raman_active": false, "kinetic_energy": "Ag 66%, F 33%"}, {"frequency_cm-1": 173, "symmetry": "B2g", "relative_intensity": null, "raman_active": true, "kinetic_energy": "Ag 72%, F 26%"}, {"frequency_cm-1": 181, "symmetry": "B1g", "relative_intensity": null, "raman_active": true, "kinetic_energy": "F 76%, Ag 24%"}, {"frequency_cm-1": 181, "symmetry": "B2u (∥ b)", "relative_intensity": 6, "raman_active": false, "kinetic_energy": "F 79%, Ag 21%"}, {"frequency_cm-1": 207, "symmetry": "Ag", "relative_intensity": null, "raman_active": true, "kinetic_energy": "F 99%"}, {"frequency_cm-1": 208, "symmetry": "B3u (∥ a)", "relative_intensity": 0, "raman_active": false, "kinetic_energy": "F 99%"}, {"frequency_cm-1": 228, "symmetry": "B1g", "relative_intensity": null, "raman_active": true, "kinetic_energy": "F 99%", "motion": "bends AsF₆ groups"}, {"frequency_cm-1": 230, "symmetry": "B3g", "relative_intensity": null, "raman_active": true, "kinetic_energy": "F 97%", "motion": "bends AsF₆ groups"}, {"frequency_cm-1": 236, "symmetry": "B1g", "relative_intensity": null, "raman_active": true, "kinetic_energy": "F 99%", "motion": "bends AsF₆ groups"}, {"frequency_cm-1": 236, "symmetry": "B3g", "relative_intensity": null, "raman_active": true, "kinetic_energy": "F 97%", "motion": "bends AsF₆ groups"}, {"frequency_cm-1": 237, "symmetry": "B2u (∥ b)", "relative_intensity": 0, "raman_active": false, "kinetic_energy": "F 100%", "motion": "bends AsF₆ groups"}, {"frequency_cm-1": 237, "symmetry": "Au", "relative_intensity": null, "raman_active": false, "kinetic_energy": "F 99%", "motion": "bends AsF₆ groups"}, {"frequency_cm-1": 241, "symmetry": "Au", "relative_intensity": null, "raman_active": false, "kinetic_energy": "F 100%", "motion": "bends AsF₆ groups"}, {"frequency_cm-1": 250, "symmetry": "B2u (∥ b)", "relative_intensity": 0, "raman_active": false, "kinetic_energy": "F 96%", "motion": "bends AsF₆ groups"}, {"frequency_cm-1": 251, "symmetry": "B2g", "relative_intensity": null, "raman_active": true, "kinetic_energy": "F 99%", "motion": "bends AsF₆ groups"}, {"frequency_cm-1": 254, "symmetry": "Ag", "relative_intensity": null, "raman_active": true, "kinetic_energy": "F 98%", "motion": "bends AsF₆ groups"}, {"frequency_cm-1": 262, "symmetry": "B1u (∥ c)", "relative_intensity": 0, "raman_active": false, "kinetic_energy": "F 100%", "motion": "bends AsF₆ groups"}, {"frequency_cm-1": 262, "symmetry": "B3u (∥ a)", "relative_intensity": 1, "raman_active": false, "kinetic_energy": "F 97%", "motion": "bends AsF₆ groups"}, {"frequency_cm-1": 312, "symmetry": "B1u (∥ c)", "relative_intensity": 3, "raman_active": false, "kinetic_energy": "Ag 57%, F 43%"}, {"frequency_cm-1": 315, "symmetry": "B2g", "relative_intensity": null, "raman_active": true, "kinetic_energy": "Ag 55%, F 45%"}, {"frequency_cm-1": 344, "symmetry": "B2u (∥ b)", "relative_intensity": 0, "raman_active": false, "kinetic_energy": "F 98%", "motion": "bends AsF₆ groups"}, {"frequency_cm-1": 345, "symmetry": "Au", "relative_intensity": null, "raman_active": false, "kinetic_energy": "F 98%", "motion": "bends AsF₆ groups"}, {"frequency_cm-1": 353, "symmetry": "B1g", "relative_intensity": null, "raman_active": true, "kinetic_energy": "F 100%", "motion": "bends AsF₆ groups"}, {"frequency_cm-1": 355, "symmetry": "B3g", "relative_intensity": null, "raman_active": true, "kinetic_energy": "F 100%", "motion": "bends AsF₆ groups"}, {"frequency_cm-1": 356, "symmetry": "Ag", "relative_intensity": null, "raman_active": true, "kinetic_energy": "F 98%", "motion": "bends AsF₆ groups"}, {"frequency_cm-1": 358, "symmetry": "B3u (∥ a)", "relative_intensity": 0, "raman_active": false, "kinetic_energy": "F 96%", "motion": "bends AsF₆ groups"}, {"frequency_cm-1": 358, "symmetry": "B2g", "relative_intensity": null, "raman_active": true, "kinetic_energy": "F 98%", "motion": "bends AsF₆ groups"}, {"frequency_cm-1": 359, "symmetry": "B1u (∥ c)", "relative_intensity": 1, "raman_active": false, "kinetic_energy": "F 94%", "motion": "bends AsF₆ groups"}, {"frequency_cm-1": 362, "symmetry": "B3u (∥ a)", "relative_intensity": 13, "raman_active": false, "kinetic_energy": "F 81%, As 19%", "motion": "bends AsF₆ groups"}, {"frequency_cm-1": 362, "symmetry": "B1u (∥ c)", "relative_intensity": 2, "raman_active": false, "kinetic_energy": "F 77%, As 22%", "motion": "bends AsF₆ groups"}, {"frequency_cm-1": 370, "symmetry": "Ag", "relative_intensity": null, "raman_active": true, "kinetic_energy": "F 88%", "motion": "bends AsF₆ groups"}, {"frequency_cm-1": 373, "symmetry": "B2u (∥ b)", "relative_intensity": 17, "raman_active": false, "kinetic_energy": "F 71%, As 29%", "motion": "bends AsF₆ groups"}, {"frequency_cm-1": 373, "symmetry": "B2g", "relative_intensity": null, "raman_active": true, "kinetic_energy": "F 89%", "motion": "bends AsF₆ groups"}, {"frequency_cm-1": 374, "symmetry": "B1u (∥ c)", "relative_intensity": 8, "raman_active": false, "kinetic_energy": "F 89%", "motion": "bends AsF₆ groups"}, {"frequency_cm-1": 376, "symmetry": "Ag", "relative_intensity": null, "raman_active": true, "kinetic_energy": "F 79%, As 20%", "motion": "bends AsF₆ groups"}, {"frequency_cm-1": 376, "symmetry": "Au", "relative_intensity": null, "raman_active": false, "kinetic_energy": "F 70%, As 29%", "motion": "bends AsF₆ groups"}, {"frequency_cm-1": 378, "symmetry": "B2g", "relative_intensity": null, "raman_active": true, "kinetic_energy": "F 77%, As 22%", "motion": "bends AsF₆ groups"}, {"frequency_cm-1": 379, "symmetry": "B3u (∥ a)", "relative_intensity": 5, "raman_active": false, "kinetic_energy": "F 85%", "motion": "bends AsF₆ groups"}, {"frequency_cm-1": 386, "symmetry": "B3g", "relative_intensity": null, "raman_active": true, "kinetic_energy": "F 74%, As 26%", "motion": "bends AsF₆ groups"}, {"frequency_cm-1": 389, "symmetry": "B1u (∥ c)", "relative_intensity": 14, "raman_active": false, "kinetic_energy": "F 69%, As 31%", "motion": "bends AsF₆ groups"}, {"frequency_cm-1": 392, "symmetry": "Ag", "relative_intensity": null, "raman_active": true, "kinetic_energy": "F 66%, As 33%", "motion": "bends AsF₆ groups"}, {"frequency_cm-1": 392, "symmetry": "B1g", "relative_intensity": null, "raman_active": true, "kinetic_energy": "F 73%, As 26%", "motion": "bends AsF₆ groups"}, {"frequency_cm-1": 395, "symmetry": "B2g", "relative_intensity": null, "raman_active": true, "kinetic_energy": "F 70%, As 29%", "motion": "bends AsF₆ groups"}, {"frequency_cm-1": 408, "symmetry": "B3u (∥ a)", "relative_intensity": 3, "raman_active": false, "kinetic_energy": "F 78%, As 22%", "motion": "bends AsF₆ groups"}, {"frequency_cm-1": 451, "symmetry": "B1u (∥ c)", "relative_intensity": 0, "raman_active": false, "kinetic_energy": "F 100%", "motion": "stretches Ag–F"}, {"frequency_cm-1": 452, "symmetry": "B2g", "relative_intensity": null, "raman_active": true, "kinetic_energy": "F 100%", "motion": "stretches Ag–F"}, {"frequency_cm-1": 523, "symmetry": "Ag", "relative_intensity": null, "raman_active": true, "kinetic_energy": "F 87%", "motion": "stretches Ag–F"}, {"frequency_cm-1": 525, "symmetry": "B1g", "relative_intensity": null, "raman_active": true, "kinetic_energy": "F 100%", "motion": "stretches As–F antisymmetrically"}, {"frequency_cm-1": 525, "symmetry": "B3u (∥ a)", "relative_intensity": 100, "raman_active": false, "kinetic_energy": "F 85%, Ag 15%", "motion": "stretches Ag–F"}, {"frequency_cm-1": 526, "symmetry": "Au", "relative_intensity": null, "raman_active": false, "kinetic_energy": "F 100%", "motion": "stretches As–F antisymmetrically"}, {"frequency_cm-1": 528, "symmetry": "B2g", "relative_intensity": null, "raman_active": true, "kinetic_energy": "F 98%", "motion": "stretches As–F antisymmetrically"}, {"frequency_cm-1": 531, "symmetry": "Ag", "relative_intensity": null, "raman_active": true, "kinetic_energy": "F 95%", "motion": "stretches As–F antisymmetrically"}, {"frequency_cm-1": 549, "symmetry": "B3g", "relative_intensity": null, "raman_active": true, "kinetic_energy": "F 99%", "motion": "stretches As–F antisymmetrically"}, {"frequency_cm-1": 552, "symmetry": "B2u (∥ b)", "relative_intensity": 1, "raman_active": false, "kinetic_energy": "F 99%", "motion": "stretches As–F antisymmetrically"}, {"frequency_cm-1": 557, "symmetry": "B3u (∥ a)", "relative_intensity": 4, "raman_active": false, "kinetic_energy": "F 98%", "motion": "stretches As–F antisymmetrically"}, {"frequency_cm-1": 563, "symmetry": "B1u (∥ c)", "relative_intensity": 2, "raman_active": false, "kinetic_energy": "F 98%", "motion": "stretches As–F antisymmetrically"}, {"frequency_cm-1": 633, "symmetry": "B2u (∥ b)", "relative_intensity": 65, "raman_active": false, "kinetic_energy": "F 72%, As 28%", "motion": "stretches As–F antisymmetrically"}, {"frequency_cm-1": 637, "symmetry": "B3g", "relative_intensity": null, "raman_active": true, "kinetic_energy": "F 71%, As 29%", "motion": "stretches As–F antisymmetrically"}, {"frequency_cm-1": 640, "symmetry": "Ag", "relative_intensity": null, "raman_active": true, "kinetic_energy": "F 77%, As 23%", "motion": "stretches As–F antisymmetrically"}, {"frequency_cm-1": 644, "symmetry": "B1u (∥ c)", "relative_intensity": 44, "raman_active": false, "kinetic_energy": "F 82%, As 18%", "motion": "stretches As–F"}, {"frequency_cm-1": 645, "symmetry": "B2g", "relative_intensity": null, "raman_active": true, "kinetic_energy": "F 88%", "motion": "stretches As–F"}, {"frequency_cm-1": 649, "symmetry": "B3u (∥ a)", "relative_intensity": 8, "raman_active": false, "kinetic_energy": "F 95%", "motion": "stretches As–F"}, {"frequency_cm-1": 652, "symmetry": "Au", "relative_intensity": null, "raman_active": false, "kinetic_energy": "F 72%, As 28%", "motion": "stretches As–F antisymmetrically"}, {"frequency_cm-1": 653, "symmetry": "B1u (∥ c)", "relative_intensity": 13, "raman_active": false, "kinetic_energy": "F 87%", "motion": "stretches As–F"}, {"frequency_cm-1": 662, "symmetry": "Ag", "relative_intensity": null, "raman_active": true, "kinetic_energy": "F 92%", "motion": "stretches As–F"}, {"frequency_cm-1": 664, "symmetry": "B1g", "relative_intensity": null, "raman_active": true, "kinetic_energy": "F 70%, As 30%", "motion": "stretches As–F antisymmetrically"}, {"frequency_cm-1": 672, "symmetry": "B2g", "relative_intensity": null, "raman_active": true, "kinetic_energy": "F 81%, As 19%", "motion": "stretches As–F"}, {"frequency_cm-1": 688, "symmetry": "B3u (∥ a)", "relative_intensity": 19, "raman_active": false, "kinetic_energy": "F 73%, As 27%", "motion": "stretches As–F antisymmetrically"}, {"frequency_cm-1": 732, "symmetry": "B1u (∥ c)", "relative_intensity": 8, "raman_active": false, "kinetic_energy": "F 77%, As 23%", "motion": "stretches As–F antisymmetrically"}, {"frequency_cm-1": 733, "symmetry": "Ag", "relative_intensity": null, "raman_active": true, "kinetic_energy": "F 76%, As 24%", "motion": "stretches As–F antisymmetrically"}, {"frequency_cm-1": 739, "symmetry": "B2g", "relative_intensity": null, "raman_active": true, "kinetic_energy": "F 75%, As 25%", "motion": "stretches As–F antisymmetrically"}, {"frequency_cm-1": 742, "symmetry": "B3u (∥ a)", "relative_intensity": 14, "raman_active": false, "kinetic_energy": "F 74%, As 26%", "motion": "stretches As–F antisymmetrically"}]}, "structure": {"cell": {"a": 7.645, "b": 7.052, "c": 9.775}, "sites": [["Ag", "4c", 0.1367, 0.25, 0.2425], ["As", "4c", 0.3053, 0.25, 0.5601], ["F", "4c", 0.0134, 0.25, 0.0164], ["F", "4c", 0.1035, 0.25, 0.6334], ["F", "4c", 0.3899, 0.25, 0.1839], ["F", "8d", 0.1215, 0.5747, 0.1718], ["F", "8d", 0.2397, 0.0771, 0.4412]], "relaxed_in": "r²SCAN", "starting_structure": "a measured one from the Crystallography Open Database"}, "ground_state": {"method": "r²SCAN", "program": "dft", "energy_above_hull_meV_per_atom": 0, "magnetic_order": "antiferromagnetic"}, "notes_on_the_results": {"notes": ["The Born charges, as means over directions and each element's atoms, are 2.65 for Ag, 4.12 for As and −0.97 for F. A line's dipole needn't follow from the mean Born charges, since their principal values run from 1.94 to 3.89 for Ag and from −3.05 to −0.37 for F.", "The lowest vibration at Γ, at 16i cm⁻¹, is too near zero to tell whether the crystal would distort.", "The remaining notes are on the crystal's structure and ground state.", "Without a U, the gap in r²SCAN of a compound with moments on an open d shell can be several times too narrow."]}, "run_times": {"this_property": ["r²SCAN finite-difference Γ-point phonons with their ground state (36 atoms, 54 k-points, spin-polarised): 33 min on 16 vCPUs (AMD EPYC).", "r²SCAN single point with Berry-phase polarisation, 33 runs (36 atoms, 120 k-points, spin-polarised): 41 s to 4.0 min each on 16 vCPUs, summing to 54 min.", "HSE06 single point (36 atoms, 3×3×3 k-mesh, spin-polarised): 4.9 min on 16 vCPUs (Intel Xeon).", "HSE06 DFPT permittivity and Born charges with their ground state (36 atoms, 3×3×3 k-mesh, further k-points of its own for the field's response, spin-polarised): 36 min on 32 vCPUs (Intel Xeon).", "Together these used 44 vCPU-hours."]}}